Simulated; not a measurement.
{"formula": "C14H15BrN2O4", "space_group": "P2_1", "property": "effective masses", "method": {"name": "r²SCAN+rVV10 without spin–orbit coupling or phonons, as the bare bands' conductivity masses, averaged over each edge's carriers at 300 K", "program": "The DFT code and BoltzTraP2 26.3.1"}, "notes": ["A carrier's mass is the harmonic mean over directions.", "The distance to the next band is the least at one k-point, among the states within 0.1 eV of the edge.", "A density-of-states mass gives the effective density of states at 300 K, and can lie under the conductivity mass where a band isn't parabolic.", "Values are capped at 50 mₑ. A heavier mass is only rough, and the interpolation's noise can make it far too light.", "Coordinates of k are in the reciprocal axes of the conventional cell.", "The remaining notes are on the crystal's structure and ground state.", "In a crystal of molecules, the gap in r²SCAN+rVV10 was typically 35 to 45% narrower than by G₀W₀ in our tests."], "caution": "Some of these results are doubtful; see the notes after them.", "values": {"electron_mass_mₑ": 2.7, "electron_masses_by_direction_mₑ": {"along b": 1.8, "along a": 1.8, "normal to the ab plane": "over 50"}, "electron_density_of_states_mass_mₑ": 4.4, "effective_density_of_conduction_states_at_300_K_per_cm3": 2.3e+20, "conduction_bottom_at": "near k = (0, 0.33, 0.43)", "distance_to_the_next_conduction_band_eV": 0.0, "hole_mass_mₑ": 8.0, "hole_masses_by_direction_mₑ": {"along a": 3.5, "along b": 12, "normal to the ab plane": "over 50"}, "hole_density_of_states_mass_mₑ": 6.5, "effective_density_of_valence_states_at_300_K_per_cm3": 4.2e+20, "valence_top_at": "zone-boundary point k = (0.5, 0, −0.5)", "distance_to_the_next_valence_band_eV": 0.01}, "structure": {"cell": {"a": 8.242, "b": 5.988, "c": 14.705, "beta": 97.76}, "sites": [["C", "2a", 0.017, 0, 0.0783], ["C", "2a", 0.1343, 0.3269, 0.1678], ["C", "2a", 0.1519, 0.5793, 0.5864], ["C", "2a", 0.162, 0.7871, 0.8775], ["C", "2a", 0.1648, 0.7225, 0.5133], ["C", "2a", 0.2032, 0.2059, 0.666], ["C", "2a", 0.2222, 0.367, 0.5899], ["C", "2a", 0.2498, 0.6508, 0.4433], ["C", "2a", 0.3056, 0.2656, 0.7576], ["C", "2a", 0.308, 0.3022, 0.5189], ["C", "2a", 0.3224, 0.4418, 0.4449], ["C", "2a", 0.3279, 0.0609, 0.821], ["C", "2a", 0.4143, 0.1304, 0.9166], ["C", "2a", 0.4233, 0.8914, 0.7791], ["H", "2a", 0.0818, 0.887, 0.1293], ["H", "2a", 0.0997, 0.4262, 0.9496], ["H", "2a", 0.0937, 0.0276, 0.0244], ["H", "2a", 0.0744, 0.1936, 0.6759], ["H", "2a", 0.0826, 0.6331, 0.6404], ["H", "2a", 0.1155, 0.5065, 0.1669], ["H", "2a", 0.1073, 0.8852, 0.51], ["H", "2a", 0.1637, 0.2717, 0.239], ["H", "2a", 0.2369, 0.2876, 0.1312], ["H", "2a", 0.2404, 0.0407, 0.6449], ["H", "2a", 0.2487, 0.3971, 0.7939], ["H", "2a", 0.364, 0.138, 0.5203], ["H", "2a", 0.3879, 0.3869, 0.3898], ["H", "2a", 0.3729, 0.6773, 0.019], ["H", "2a", 0.4271, 0.3246, 0.7474], ["O", "2a", 0.1674, 0.9785, 0.8277], ["O", "2a", 0.2886, 0.6973, 0.9144], ["O", "2a", 0.3385, 0.172, 0.9792], ["O", "2a", 0.4266, 0.6453, 0.0829], ["N", "2a", 0.0102, 0.7121, 0.8779], ["N", "2a", 0.4948, 0.765, 0.7407], ["Br", "2a", 0.2709, 0.8458, 0.343]], "relaxed_in": "r²SCAN+rVV10", "starting_structure": "a measured one from the Crystallography Open Database"}, "ground_state": {"method": "r²SCAN+rVV10", "program": "dft", "energy_above_hull_meV_per_atom": 253, "magnetic_order": "none"}, "notes_on_the_results": {"notes": ["Electrons, whose edge lies at a point near k = (0, 0.33, 0.43): 1.77 mₑ along b, 1.79 along a and over 300 normal to the ab plane, with a harmonic mean of 2.66. Their density-of-states mass, with all bands and valleys, is 4.43 mₑ. At the edge's own wavevector, the next band lies 0.26 eV higher. Among the states within 0.1 eV of the edge, that vertical distance falls to zero.", "Holes, whose edge lies at the zone-boundary point k = (0.5, 0, −0.5): 3.48 mₑ along a, 11.5 along b and 920 normal to the ab plane, with a harmonic mean of 8.00. Their density-of-states mass, with all bands and valleys, is 6.51 mₑ. At the edge's own wavevector, the next band lies 0.30 eV lower. Among the states within 0.1 eV of the edge, that vertical distance falls to about 0.01 eV."], "on_the_method": {"known_error": "We have no test on crystals of molecules or on bands as narrow as its holes', whose masses depend strongly on the functional, and whose real carriers often hop as small polarons."}}, "run_times": {"this_property": ["r²SCAN+rVV10 single point with band energies, 7 runs (72 atoms, 18 k-points): from 19 s (bands at 1 k-point) to 4.5 min (bands at 320 k-points) on 16 vCPUs, summing to 13 min.", "BoltzTraP2, band interpolation and Boltzmann transport (72 atoms, 7 bands, 571 irreducible k-points): 12 s on 4 vCPUs (Intel Xeon).", "Together these used 3.6 vCPU-hours."]}}